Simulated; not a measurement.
{"formula": "ZrW2O8", "space_group": "Pmn2_1", "property": "electronic permittivity and Born charges", "method": {"name": "HSE06 perturbation theory, with the ions held, on the structure from r²SCAN", "program": "dft", "known_error": "In our tests of HSE06 on 19 crystals without moments, the electronic permittivity was typically 2% from the measured one, and at worst 35% too low."}, "notes": ["The indices and the reflectance, at normal incidence, hold well below the gap and above the vibrations, and the polarisability is by Clausius and Mossotti's relation. A single permittivity is a mean over directions, and the single index and the reflectance follow from the mean electronic permittivity. The principal indices are listed lowest first, and the birefringence is their spread.", "Tensors have x along a and y in the plane of a and b, and a Born tensor is that of the atom at its site's listed position, with a row for each direction of the field. An element's sites are numbered in the structure's order.", "The structure's stability wasn't tested in HSE06.", "The values leave out spin–orbit coupling.", "The remaining notes are on the crystal's structure and ground state.", "In a wide-gap oxide of Ti, V, Nb, Ta, Mo or W, the gap in r²SCAN is typically 0 to 15% below the measured edge of absorption, by our tests."], "values": {"electronic_permittivity": 3.14, "refractive_index": 1.77, "principal_refractive_indices": [1.754, 1.773, 1.787], "birefringence": 0.032, "reflectance_below_the_gap": 0.077, "electronic_polarisability_Å3_per_formula_unit": 19.8, "electronic_permittivity_tensor": [[3.19, 0, 0], [0, 3.08, 0], [0, 0, 3.14]], "born_charges_e": [{"site": "Zr", "mean": 6.91, "tensor": [[7.6, 0, 0], [0, 6.14, -0.66], [0, 0.49, 7.0]]}, {"site": "W1", "mean": 4.68, "tensor": [[4.74, 0, 0], [0, 4.72, -0.71], [0, -0.5, 4.58]]}, {"site": "W2", "mean": 5.21, "tensor": [[5.02, 0, 0], [0, 5.32, -0.18], [0, -0.42, 5.29]]}, {"site": "O1", "mean": -2.18, "tensor": [[-0.86, 0, 0], [0, -1.04, 1.29], [0, 1.08, -4.65]]}, {"site": "O2", "mean": -1.67, "tensor": [[-0.6, 0, 0], [0, -2.83, -1.51], [0, -1.42, -1.58]]}, {"site": "O3", "mean": -2.51, "tensor": [[-0.75, 0, 0], [0, -2.79, 2.17], [0, 2.17, -3.99]]}, {"site": "O4", "mean": -1.22, "tensor": [[-0.8, 0, 0], [0, -1.58, -0.79], [0, -0.75, -1.29]]}, {"site": "O5", "mean": -2.35, "tensor": [[-3.77, -1.48, -1.64], [-1.34, -1.62, -0.53], [-1.51, -0.58, -1.67]]}, {"site": "O6", "mean": -2.26, "tensor": [[-3.41, 2.0, -0.73], [2.05, -2.35, 0.67], [-0.88, 0.84, -1.01]]}]}, "structure": {"cell": {"a": 5.931, "b": 7.301, "c": 9.2}, "sites": [["Zr", "2a", 0, 0.2382, 0], ["W", "2a", 0, 0.0837, 0.4043], ["W", "2a", 0, 0.5363, 0.67], ["O", "2a", 0, 0.1288, 0.2139], ["O", "2a", 0, 0.2867, 0.5027], ["O", "2a", 0, 0.3404, 0.7933], ["O", "2a", 0, 0.7151, 0.7906], ["O", "4b", 0.2433, 0.4191, 0.0697], ["O", "4b", 0.2427, 0.9506, 0.4508]], "relaxed_in": "r²SCAN", "starting_structure": "a guess, made by putting other elements into another crystal's structure, and relaxing or resizing it with learned potentials"}, "ground_state": {"method": "r²SCAN", "program": "dft", "energy_above_hull_meV_per_atom": 46, "magnetic_order": "none"}, "run_times": {"this_property": ["HSE06 single point (22 atoms, 8 k-points): 31 s on 16 vCPUs (Intel Xeon).", "HSE06 DFPT permittivity and Born charges with their ground state (22 atoms, 8 k-points, further k-points of its own for the field's response): 86 s on 16 vCPUs (AMD EPYC).", "Together these used 31 vCPU-minutes."]}}